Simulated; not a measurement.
{"material": "amorphous SiO₂/largely crystalline HfO₂ with an oxide layer of 50% La and 50% Ta", "family": "dipole layers between amorphous silica and largely crystalline hafnia", "design": {"dopant": "La", "codopant": "Ta", "share": 50}, "added_cations_1e14_per_cm2": {"La": 3.63, "Ta": 3.63}, "method": "Learned potentials made this structure. NEP89 quenched the two films, and PET-MAD relaxed them, and then, with every mass set to 25 u, melted the middle of the stack at 5000 K, held it at 3200 K for 4.5 ps, cooled it to 1400 K in 9 ps and then to 100 K, and relaxed it. r²SCAN at 500 eV (PAW, Γ point, dipole correction) then relaxed it for up to 12 steps, towards 0.12 eV/Å. Atoms tagged 0 stayed where the potentials put them, and those tagged 2 moved as one body. The undoped stacks' and crystalline oxides' values were calculated beforehand in the DFT code, with the same PAW files. A threshold shift is the vacuum step of a blank, which is the same stack with a layer of HfO₂, less this stack's.", "check_against_measurements": "This method missed its check: for six elements, differences between mean shifts were 0.32 V off, where 0.25 was allowed and predicting no change gives 0.44. That supports a large change's direction, and not its size. The other quantities are unchecked.", "limits": "There is no silicon channel, gate metal or fixed charge, and the layer was put at the interface by hand. The potentials have no explicit long-range electrostatics. PET-MAD's energies favour large dipoles more than r²SCAN's do, so it probably exaggerates differences between layers. The slab's free faces can set its gap. The melt's height is fixed by an assumed volume for each oxide, which the added thickness mostly repeats.", "note": "This is one small glass. Its step scatters from glass to glass by 0.6 to 1.2 V, depending on the layer, so only the mean of many is a prediction. A state's shares are as the DFT code divides it among the atoms, and another division would give other shares.", "zero_of_the_shifts": "The blank only adds HfO₂ to HfO₂, which should shift nothing, yet its vacuum step lies 0.26 ± 0.05 V from that of the stack with no layer, for an unknown cause. So the zero of these shifts is unsure by about that much, and those from the blank were mostly more negative than the measured ones.", "threshold_shift_of_all_cells_V": {"mean": -0.384, "standard_error": 0.066, "cells": 128, "mean_from_the_stack_with_no_layer": -0.119}, "r2SCAN": {"vacuum_step_hafnia_less_silica_eV": -0.505, "slab_gap_eV": 3.864, "highest_filled_state_shares": {"Si": 0.0, "O": 0.95, "Hf": 0.05, "La": 0.0, "Ta": 0.0}, "lowest_empty_state_shares": {"Si": 0.0, "O": 0.33, "Hf": 0.24, "La": 0.02, "Ta": 0.4}, "threshold_shift_V": -0.868, "largest_force_left_eV_per_angstrom": 0.399, "dopants": {"La": {"effective_coordination_number": 4.86, "oxygen_bond_angstrom": 2.408, "share_of_its_oxygens_on_Si": 0.44, "share_of_its_oxygens_on_Hf": 0.44}, "Ta": {"effective_coordination_number": 5.24, "oxygen_bond_angstrom": 1.953, "share_of_its_oxygens_on_Si": 0.21, "share_of_its_oxygens_on_Hf": 0.63}}, "Si_O_Si_bridges": 43, "oxygens_on_one_Si": 10, "O_O_bonds": 0}, "structure_from_the_learned_potentials": {"cell_angstrom": [10.5, 10.5, 30.0], "elements": "Si Si Si O Si O Si O O O O Si Si Si Si O O Si O Si Si O O Si O Si O O Si O O Si O Si O Si Si O Si Si Si O O O O O O O O Si O O O O Si O O O O O O O O O O O O O O O O O O Hf Hf O O O O O O O O O Hf O O O O O O O O Hf O O O Hf O Hf O O Hf O Hf Hf Hf O O O Hf O O Hf Hf O O Hf O O Hf Hf O O O Hf Hf O O Hf Hf O Hf O O O O Hf Hf O O Hf O O O O O O O O La O Ta O O O O La O O O O La Ta Ta O Ta La", "tags": "101111000111011101011101101001101000010001110000010101001001000001010111211112112111222122212111221211221122222222112222112121111211212112121221111111111111111111111111", "positions_angstrom": [[2.958, 8.048, 12.671], [4.583, 10.281, 6.351], [4.514, 6.249, 10.705], [3.864, 1.582, 14.394], [5.35, 8.276, 14.412], [8.341, 3.777, 10.337], [7.96, 3.932, 8.737], [3.571, 0.845, 5.593], [2.392, 4.998, 7.855], [6.671, 8.961, 13.79], [5.776, 6.88, 9.897], [8.8, 3.926, 14.19], [2.43, 1.911, 6.11], [1.951, 0.184, 11.095], [4.306, 3.228, 10.558], [3.084, 0.618, 10.056], [4.439, 0.126, 7.954], [1.704, 3.104, 11.752], [9.932, 1.533, 7.61], [9.357, 4.615, 11.297], [4.01, 2.808, 13.391], [4.138, 7.11, 12.005], [4.771, 2.489, 9.132], [9.571, 10.127, 10.927], [4.936, 4.687, 10.86], [3.667, 1.329, 8.756], [1.71, 7.245, 13.258], [2.744, 3.464, 5.682], [8.448, 7.494, 6.908], [10.128, 3.932, 15.185], [2.471, 9.362, 11.848], [3.612, 7.319, 6.638], [2.54, 3.602, 13.082], [7.721, 10.218, 6.17], [0.664, 5.128, 5.989], [2.115, 6.365, 8.687], [6.062, 6.389, 8.377], [5.464, 3.318, 16.621], [2.249, 4.91, 6.23], [8.604, 1.15, 8.463], [9.87, 1.815, 6.006], [3.183, 6.333, 9.858], [9.356, 8.502, 10.652], [9.176, 6.08, 10.597], [9.361, 3.34, 5.668], [0.924, 1.578, 5.541], [7.606, 2.42, 8.278], [9.434, 7.773, 8.186], [8.337, 8.736, 5.868], [9.805, 7.273, 9.682], [4.711, 6.505, 7.516], [2.67, 3.38, 10.465], [7.852, 10.403, 7.782], [4.583, 2.347, 11.902], [9.651, 4.77, 6.412], [9.295, 4.494, 7.984], [0.785, 6.689, 9.506], [6.132, 10.405, 5.824], [3.072, 6.178, 5.582], [8.988, 4.944, 12.866], [4.128, 8.732, 6.052], [7.008, 7.414, 7.602], [8.808, 6.131, 6.078], [6.715, 4.896, 8.366], [2.352, 7.602, 7.648], [3.893, 8.766, 13.81], [8.712, 0.802, 5.426], [0.585, 10.302, 10.363], [2.51, 1.845, 7.737], [8.77, 0.699, 10.005], [5.057, 3.905, 13.948], [0.307, 3.864, 11.421], [8.627, 1.686, 24.5], [9.462, 8.448, 16.868], [6.842, 0.057, 20.836], [9.691, 7.014, 15.492], [3.314, 4.773, 18.756], [8.597, 3.436, 22.546], [9.756, 4.241, 18.206], [5.677, 10.497, 19.164], [0.942, 8.672, 24.574], [10.364, 1.676, 18.515], [4.446, 5.034, 20.942], [9.762, 5.507, 20.802], [4.751, 5.174, 23.03], [8.63, 8.678, 24.51], [8.594, 10.425, 22.554], [7.57, 4.627, 14.994], [5.871, 3.427, 22.734], [3.381, 1.678, 24.512], [8.6, 6.936, 22.544], [7.752, 1.353, 19.626], [0.627, 6.93, 22.745], [0.692, 5.475, 19.246], [6.356, 5.851, 17.007], [8.452, 2.103, 16.628], [3.382, 8.669, 24.5], [7.341, 6.927, 24.126], [2.073, 9.323, 20.032], [10.007, 5.182, 23.031], [2.217, 1.366, 20.187], [1.844, 3.212, 16.854], [7.335, 3.432, 24.126], [3.348, 6.908, 22.552], [7.831, 5.442, 18.202], [0.518, 0.067, 19.903], [10.007, 8.677, 23.043], [3.341, 10.431, 22.555], [3.342, 3.418, 22.546], [3.38, 5.165, 24.506], [10.007, 1.68, 23.038], [0.94, 1.68, 24.568], [0.937, 5.18, 24.564], [7.338, 10.429, 24.134], [2.153, 8.254, 18.135], [2.021, 6.852, 19.941], [0.619, 3.43, 22.748], [2.092, 10.425, 24.144], [6.191, 8.675, 24.558], [0.62, 10.427, 22.76], [3.248, 3.274, 20.369], [3.917, 6.88, 20.378], [6.186, 5.178, 24.556], [7.354, 3.627, 18.871], [8.627, 5.186, 24.497], [9.194, 2.833, 19.715], [3.695, 0.01, 20.009], [7.169, 6.267, 19.848], [4.867, 1.52, 20.983], [2.09, 6.921, 24.137], [5.707, 9.046, 17.68], [9.403, 6.892, 18.688], [4.75, 1.679, 23.036], [4.249, 7.691, 18.525], [6.188, 1.684, 24.559], [10.004, 1.51, 20.983], [9.961, 8.744, 20.849], [4.758, 8.673, 23.034], [6.279, 1.955, 18.057], [5.866, 10.428, 22.75], [0.545, 1.09, 15.778], [2.091, 3.426, 24.135], [5.873, 6.924, 22.735], [4.626, 8.773, 20.959], [8.441, 2.477, 13.666], [9.037, 9.553, 15.298], [6.213, 0.464, 16.762], [7.572, 8.448, 17.509], [1.366, 3.847, 20.129], [3.363, 10.063, 17.911], [8.886, 8.076, 13.476], [7.396, 8.753, 20.535], [10.306, 2.47, 16.651], [9.217, 10.179, 12.486], [4.994, 8.776, 15.902], [1.577, 1.491, 12.002], [1.838, 8.431, 16.135], [7.557, 0.724, 14.729], [4.277, 2.394, 18.618], [1.305, 6.4, 17.549], [5.579, 6.667, 14.41], [0.276, 9.376, 18.189], [2.746, 10.468, 15.615], [5.737, 5.02, 15.365], [3.57, 3.767, 17.257], [3.749, 5.168, 15.967], [8.673, 7.285, 20.499], [1.383, 6.067, 15.282]]}, "structure_after_r2SCAN": {"cell_angstrom": [10.5, 10.5, 30.0], "elements": "Si Si Si O Si O Si O O O O Si Si Si Si O O Si O Si Si O O Si O Si O O Si O O Si O Si O Si Si O Si Si Si O O O O O O O O Si O O O O Si O O O O O O O O O O O O O O O O O O Hf Hf O O O O O O O O O Hf O O O O O O O O Hf O O O Hf O Hf O O Hf O Hf Hf Hf O O O Hf O O Hf Hf O O Hf O O Hf Hf O O O Hf Hf O O Hf Hf O Hf O O O O Hf Hf O O Hf O O O O O O O O La O Ta O O O O La O O O O La Ta Ta O Ta La", "tags": "101111000111011101011101101001101000010001110000010101001001000001010111211112112111222122212111221211221122222222112222112121111211212112121221111111111111111111111111", "positions_angstrom": [[3.096, 8.217, 12.673], [4.583, 10.281, 6.351], [4.528, 6.31, 10.687], [3.715, 2.312, 14.679], [5.566, 8.583, 14.328], [8.34, 3.803, 10.342], [7.96, 3.932, 8.737], [3.571, 0.845, 5.593], [2.392, 4.998, 7.855], [6.885, 9.325, 13.785], [5.793, 6.928, 9.875], [8.997, 4.198, 14.075], [2.43, 1.911, 6.11], [1.974, 0.342, 11.148], [4.32, 3.27, 10.548], [3.138, 0.66, 10.099], [4.439, 0.126, 7.954], [1.738, 3.281, 11.693], [9.932, 1.533, 7.61], [9.374, 4.718, 11.215], [4.037, 3.245, 13.401], [4.2, 7.264, 11.932], [4.771, 2.489, 9.132], [9.651, 10.201, 10.915], [4.946, 4.741, 10.797], [3.667, 1.329, 8.756], [1.939, 7.365, 13.346], [2.744, 3.464, 5.682], [8.448, 7.494, 6.908], [10.297, 4.225, 15.09], [2.41, 9.526, 11.962], [3.612, 7.319, 6.638], [2.559, 3.963, 12.951], [7.721, 10.218, 6.17], [0.664, 5.128, 5.989], [2.115, 6.365, 8.687], [6.062, 6.389, 8.377], [5.787, 3.641, 16.418], [2.249, 4.91, 6.23], [8.604, 1.15, 8.463], [9.87, 1.815, 6.006], [3.187, 6.376, 9.853], [9.532, 8.566, 10.652], [9.082, 6.132, 10.448], [9.361, 3.34, 5.668], [0.924, 1.578, 5.541], [7.606, 2.42, 8.278], [9.434, 7.773, 8.186], [8.337, 8.736, 5.868], [9.836, 7.318, 9.666], [4.711, 6.505, 7.516], [2.693, 3.437, 10.382], [7.852, 10.403, 7.782], [4.529, 2.493, 11.985], [9.651, 4.77, 6.412], [9.295, 4.494, 7.984], [0.788, 6.668, 9.51], [6.132, 10.405, 5.824], [3.072, 6.178, 5.582], [9.183, 5.231, 12.77], [4.128, 8.732, 6.052], [7.008, 7.414, 7.602], [8.808, 6.131, 6.078], [6.715, 4.896, 8.366], [2.352, 7.602, 7.648], [4.122, 9.031, 13.655], [8.712, 0.802, 5.426], [0.637, 10.508, 10.341], [2.51, 1.845, 7.737], [8.759, 0.699, 9.999], [5.189, 4.307, 13.741], [0.339, 3.994, 11.288], [8.882, 2.245, 24.367], [9.98, 8.695, 16.718], [6.946, 0.412, 20.656], [9.851, 7.099, 15.473], [3.758, 4.886, 18.481], [8.852, 3.996, 22.413], [9.992, 4.656, 18.164], [5.972, 10.883, 18.86], [1.198, 9.231, 24.441], [10.6, 2.014, 18.375], [4.69, 5.631, 20.769], [10.098, 6.071, 20.736], [5.006, 5.733, 22.897], [8.886, 9.237, 24.377], [8.849, 10.984, 22.421], [7.732, 4.871, 14.815], [6.126, 3.986, 22.601], [3.636, 2.238, 24.379], [8.855, 7.495, 22.411], [7.951, 1.706, 19.466], [0.882, 7.49, 22.612], [0.954, 5.909, 19.177], [6.602, 6.232, 16.827], [8.651, 2.449, 16.586], [3.638, 9.228, 24.367], [7.596, 7.486, 23.993], [2.468, 9.801, 19.904], [10.262, 5.741, 22.898], [2.478, 1.88, 19.954], [1.953, 3.602, 16.712], [7.591, 3.991, 23.993], [3.603, 7.467, 22.419], [8.071, 5.845, 18.06], [0.812, 0.48, 19.863], [10.262, 9.236, 22.91], [3.597, 10.99, 22.422], [3.598, 3.978, 22.413], [3.636, 5.724, 24.373], [10.263, 2.239, 22.905], [1.195, 2.239, 24.435], [1.193, 5.739, 24.431], [7.594, 10.988, 24.001], [2.406, 8.696, 18.043], [2.359, 7.299, 19.749], [0.874, 3.989, 22.615], [2.347, 10.984, 24.01], [6.447, 9.234, 24.425], [0.876, 10.986, 22.627], [3.602, 3.771, 20.236], [4.22, 7.501, 20.296], [6.441, 5.737, 24.422], [7.547, 4.028, 18.662], [8.883, 5.745, 24.364], [9.354, 3.156, 19.52], [3.963, 0.609, 19.602], [7.481, 6.684, 19.722], [5.089, 2.06, 20.782], [2.346, 7.481, 24.004], [6.14, 9.379, 17.449], [9.699, 7.314, 18.571], [5.006, 2.238, 22.903], [4.563, 8.23, 18.435], [6.444, 2.244, 24.426], [10.286, 2.037, 20.843], [10.264, 9.24, 20.741], [5.014, 9.232, 22.9], [6.681, 2.237, 17.731], [6.121, 10.988, 22.616], [0.656, 1.407, 15.585], [2.346, 3.985, 24.002], [6.128, 7.483, 22.602], [5.047, 9.447, 20.813], [8.751, 2.769, 13.456], [9.481, 9.676, 15.089], [6.562, 0.7, 16.452], [7.978, 8.773, 17.261], [1.77, 4.4, 20.07], [3.446, 10.481, 17.597], [8.971, 8.09, 13.502], [7.711, 9.205, 20.332], [10.573, 2.792, 16.557], [9.326, 10.272, 12.467], [5.126, 8.983, 15.821], [1.644, 1.673, 12.046], [1.643, 8.868, 16.078], [8.107, 0.901, 14.55], [4.53, 2.463, 18.253], [1.564, 6.789, 17.445], [5.876, 6.992, 14.226], [0.546, 9.764, 18.213], [2.845, 10.696, 15.37], [5.93, 5.342, 15.238], [3.83, 3.84, 17.004], [3.971, 5.379, 15.818], [8.966, 7.75, 20.356], [1.548, 6.123, 15.265]]}, "run_times": ["melt and quench of 2 cells with the learned potential PET-MAD, 64 runs (168 atoms): 2,310 to 6,753 s each on 4 vCPUs (AMD EPYC, Intel Xeon).", "r²SCAN relaxation, 128 runs (168 atoms): 128 to 709 s each on 16 vCPUs (AMD EPYC, Intel Xeon).", "HSE06 single point, 4 runs (168 atoms): 451 to 754 s each on 16 vCPUs (AMD EPYC)."]}